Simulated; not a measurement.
{"formula": "Sr2RhRuO8", "space_group": "P1", "property": "effective masses", "method": {"name": "r²SCAN without spin–orbit coupling or phonons, as the bare bands' conductivity masses, averaged over each edge's carriers at 300 K", "program": "The DFT code and BoltzTraP2 26.3.1"}, "notes": ["A carrier's mass is the harmonic mean over directions.", "The distance to the next band is the least at one k-point, among the states within 0.1 eV of the edge.", "The moments are held in their order, which a real crystal may have lost at 300 K. Another order, even of nearly the same energy, can halve or double a heavy mass.", "Values are capped at 50 mₑ. A heavier mass is only rough, and the interpolation's noise can make it far too light.", "The remaining notes are on the crystal's structure and ground state.", "The ground state leaves out spin–orbit coupling, which is strong on Rh and Ru, and can change or remove the moments, and with them the order and any gap.", "r²SCAN can choose the wrong magnetic order, or give one to a crystal that really has none."], "caution": "Some of these results are doubtful; see the notes after them.", "values": {"electron_mass_mₑ": 3.6, "electron_masses_by_direction_mₑ": {"at 5° from [110]": 1.8, "at 13° from [1−10]": 3.6, "normal to the ab plane": "over 50"}, "electron_density_of_states_mass_mₑ": 5.3, "effective_density_of_conduction_states_at_300_K_per_cm3": 3.1e+20, "distance_to_the_next_conduction_band_of_its_spin_eV": 0.16, "hole_mass_mₑ": 24, "hole_masses_by_direction_mₑ": {"at 5° from b": 11, "at 15° from [10−1]": "over 50", "at 13° from [101]": "over 50"}, "hole_density_of_states_mass_mₑ": 24, "effective_density_of_valence_states_at_300_K_per_cm3": 2.9e+21, "distance_to_the_next_valence_band_of_its_spin_eV": 0.01}, "structure": {"cell": {"a": 5.275, "b": 5.995, "c": 6.172, "alpha": 76.57, "beta": 68.54, "gamma": 75.9}, "sites": [["Sr", "1a", 0, 0, 0], ["Sr", "1a", 0.2584, 0.3503, 0.3197], ["Rh", "1a", 0.6307, 0.1909, 0.656], ["Ru", "1a", 0.6192, 0.6839, 0.6522], ["O", "1a", 0.3992, 0.5248, 0.5922], ["O", "1a", 0.4082, 0.1596, 0.9731], ["O", "1a", 0.4079, 0.9822, 0.6015], ["O", "1a", 0.4633, 0.6384, 0.9607], ["O", "1a", 0.8001, 0.234, 0.3279], ["O", "1a", 0.8384, 0.8858, 0.7083], ["O", "1a", 0.8665, 0.3596, 0.7115], ["O", "1a", 0.8716, 0.6943, 0.3662]], "relaxed_in": "r²SCAN", "starting_structure": "a calculated one from the Alexandria database"}, "ground_state": {"method": "r²SCAN", "program": "dft", "energy_above_hull_meV_per_atom": 117, "magnetic_order": "antiferromagnetic"}, "notes_on_the_results": {"notes": ["Electrons: 1.82 mₑ at 5° from [110], 3.59 at 13° from [1−10] and 120 normal to the ab plane, with a harmonic mean of 3.58. Their density-of-states mass, with all bands and valleys, is 5.35 mₑ. At the edge's own wavevector, the next band of its spin lies 0.35 eV higher. Among the states within 0.1 eV of the edge, that vertical distance falls to about 0.16 eV.", "Holes: 11.0 mₑ at 5° from b, 54 at 15° from [10−1] and 76 at 13° from [101], with a harmonic mean of 24.5. Their density-of-states mass, with all bands and valleys, is 23.6 mₑ. At the edge's own wavevector, the next band of its spin lies 0.12 eV lower. Among the states within 0.1 eV of the edge, that vertical distance falls to about 0.01 eV.", "HSE06 puts a band edge in another valley, so the masses may differ from these.", "The gap of these bands, 0.40 eV, is well under HSE06's, 1.43, but HSE06 can overstate the gaps of such compounds, so either may be the nearer.", "The real crystal may be a metal, without these band edges.", "The magnetic cell is twice as large as the crystal's primitive cell. That folds the bands, so the next band can be the same one, brought from another wavevector.", "The remaining notes are on the crystal's structure and ground state.", "The crystal's relaxation began in space group P-1 with 12 atoms in the primitive cell, and didn't keep that symmetry.", "Against the structure on which the magnetic orders were first compared, the lowest one's relaxation strains the crystal by up to 1.7% and shifts atoms by up to 0.24 Å.", "Without a U, the gap in r²SCAN of a compound with moments on an open d shell can be several times too narrow."], "on_the_method": {"known_error": "We have no test on magnets or on bands as narrow as its electrons' and holes', whose masses depend strongly on the functional, and whose real carriers often hop as small polarons."}}, "run_times": {"this_property": ["r²SCAN single point with band energies, 6 runs (24 atoms, 112 k-points, spin-polarised): from 31 s (bands at 1 k-point) to 3.4 min (bands at 320 k-points) on 16 vCPUs (AMD EPYC), summing to 12 min.", "BoltzTraP2, band interpolation and Boltzmann transport (24 atoms, 14 bands, 616 irreducible k-points): 11 s on 4 vCPUs (AMD EPYC).", "Together these used 3.2 vCPU-hours."]}}